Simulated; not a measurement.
{"series": "A molecule breaks one of a surface atom's bonds (the etchant: H₂O; the proton's relay: none; the surface: α-cristobalite SiO₂(101) with 4.9 single silanols per nm²; the site: 1; the atom's end groups at first: F; the reacting element: Ge; the kind of bond: one to the solid; the earlier steps' gas: HF)", "what_changes": "the number of earlier steps on that atom", "about": "These values are gathered from the members' own records, and the series may have further members that aren't given here. A pair of members is compared in the methods that have both. The methods disagree on it if two put it in opposite orders, each by more than any stated margin, and it's otherwise too close to tell if one is within that margin. Signs are counted likewise. A percentage is null where the mean size is within the margin. Agreement between methods doesn't show that they're right.", "quantities": [{"quantity": "the barrier from the lowest earlier minimum on the surface to the saddle, in eV", "methods_and_checks": ["Plane-wave PAW DFT on slabs in VASP 6.6.1, with no zero-point terms. A learned potential proposed the structures, r²SCAN+rVV10 converged them, and any other method is a single point on those. Where 17 saddles from the same search were set against experiments, mostly for small molecules on silicon and metals, r²SCAN+rVV10's energy from the gas was off by 0.38 eV on average (70% of their mean size), and too low in 16. Against seven measured activation energies of eliminations from silanes, halodisilanes and germanes in the gas, r²SCAN+rVV10 with zero-point terms was off by 0.18 eV on average (8%), and missed our mark on the changes between like reactions (0.28 eV off, or about 100% of their mean size). On those molecules ωB97M-V (7%) and CCSD(T) (5%) met our marks. The highest step of one atom's removal didn't predict the measured activation energies of eight whole etches of Si and SiO₂, and missed our mark. Three of those, all by halogens or their atoms, had a stage for which no path to a stable product was found, and the other five were off by 0.8 eV on average (about 80%). These checks, and any counts of repeated searches, are from calculations in our DFT code, another code. The quickest 26 of 28 steps that were searched afresh in both codes had the same sort of outcome, though in one a search found only a part of the path. Their r²SCAN+rVV10 barriers and other energies differed by a mean 0.018 eV (under 2%), and by at most 0.05 eV but for two reaction energies (0.13 and 0.28 eV), whose searches probably found different products. The other 2 weren't compared. RPBE has no dispersion term, so can put a state that dispersion binds, as it does a large adsorbed molecule, far too high. The methods' agreement is therefore also counted without it. A value “on a cluster” is a hybrid's on the slab, corrected to the named method on a cluster that is cut from it, and so isn't independent of that hybrid's."], "members": [{"member": "0, (*O)₃GeF, bond to *O (a back bond)", "note": "Its own record lists a doubt.", "r²SCAN+rVV10": 1.31, "CCSD(T) on a cluster": 1.63, "HSE06-D3(BJ)": 1.44, "rev-vdW-DF2": 1.28, "RPBE": 1.48, "ωB97M-V on a cluster": 1.48}, {"member": "1, (*O)₂GeF₂, bond to *O (a back bond)", "r²SCAN+rVV10": 0.66, "CCSD(T) on a cluster": 0.76, "HSE06-D3(BJ)": 0.67, "rev-vdW-DF2": 0.6, "RPBE": 0.59, "ωB97M-V on a cluster": 0.75}, {"member": "2, (*O)GeF₃, bond to *O (a back bond)", "note": "Its own record lists a doubt. Its path starts after some of the surface's atoms have changed their bonds, whose barrier wasn't calculated. It counts from a form of the surface 0.27 eV below the prepared one. ", "HSE06-D3(BJ)": 1.07, "rev-vdW-DF2": 0.98, "RPBE": 0.95, "ωB97M-V on a cluster": 1.12}]}, {"quantity": "the largest rise on the whole way from the reactants to the products, any desorption included, in eV", "methods_and_checks": ["Plane-wave PAW DFT on slabs in VASP 6.6.1, with no zero-point terms. A learned potential proposed the structures, r²SCAN+rVV10 converged them, and any other method is a single point on those. Where 17 saddles from the same search were set against experiments, mostly for small molecules on silicon and metals, r²SCAN+rVV10's energy from the gas was off by 0.38 eV on average (70% of their mean size), and too low in 16. Against seven measured activation energies of eliminations from silanes, halodisilanes and germanes in the gas, r²SCAN+rVV10 with zero-point terms was off by 0.18 eV on average (8%), and missed our mark on the changes between like reactions (0.28 eV off, or about 100% of their mean size). On those molecules ωB97M-V (7%) and CCSD(T) (5%) met our marks. The highest step of one atom's removal didn't predict the measured activation energies of eight whole etches of Si and SiO₂, and missed our mark. Three of those, all by halogens or their atoms, had a stage for which no path to a stable product was found, and the other five were off by 0.8 eV on average (about 80%). These checks, and any counts of repeated searches, are from calculations in our DFT code, another code. The quickest 26 of 28 steps that were searched afresh in both codes had the same sort of outcome, though in one a search found only a part of the path. Their r²SCAN+rVV10 barriers and other energies differed by a mean 0.018 eV (under 2%), and by at most 0.05 eV but for two reaction energies (0.13 and 0.28 eV), whose searches probably found different products. The other 2 weren't compared. RPBE has no dispersion term, so can put a state that dispersion binds, as it does a large adsorbed molecule, far too high. The methods' agreement is therefore also counted without it. A value “on a cluster” is a hybrid's on the slab, corrected to the named method on a cluster that is cut from it, and so isn't independent of that hybrid's."], "members": [{"member": "0, (*O)₃GeF, bond to *O (a back bond)", "note": "Its own record lists a doubt.", "r²SCAN+rVV10": 1.31, "CCSD(T) on a cluster": 1.63, "HSE06-D3(BJ)": 1.44, "rev-vdW-DF2": 1.28, "RPBE": 1.48, "ωB97M-V on a cluster": 1.48}, {"member": "1, (*O)₂GeF₂, bond to *O (a back bond)", "r²SCAN+rVV10": 0.66, "CCSD(T) on a cluster": 0.76, "HSE06-D3(BJ)": 0.67, "rev-vdW-DF2": 0.6, "RPBE": 0.7, "ωB97M-V on a cluster": 0.75}, {"member": "2, (*O)GeF₃, bond to *O (a back bond)", "note": "Its own record lists a doubt. Its path starts after some of the surface's atoms have changed their bonds, whose barrier wasn't calculated. It counts from a form of the surface 0.27 eV below the prepared one. ", "r²SCAN+rVV10": 1.29, "HSE06-D3(BJ)": 1.07, "rev-vdW-DF2": 0.98, "RPBE": 1.06, "ωB97M-V on a cluster": 1.12}], "agreement": {"margin": 0.03, "all methods but CCSD(T) on a cluster and RPBE and ωB97M-V on a cluster": {"on_each_member's_sign": {"agree": 3, "disagree": 0}, "on_each_pair's_order": {"agree": 2, "disagree": 0, "too_close_to_tell": 1}}, "all methods": {"on_each_member's_sign": {"agree": 3, "disagree": 0}, "on_each_pair's_order": {"agree": 2, "disagree": 0, "too_close_to_tell": 1}}, "HSE06-D3(BJ) against r²SCAN+rVV10": {"on_each_member's_sign": {"agree": 3, "disagree": 0}, "on_each_pair's_order": {"agree": 2, "disagree": 0, "too_close_to_tell": 1}, "mean_difference": -0.0267, "mean_absolute_difference_as_percent_of_the_mean_size": 11.0, "mean_absolute_difference_in_changes_between_members_as_percent_of_their_mean_size": 53.8}, "rev-vdW-DF2 against r²SCAN+rVV10": {"on_each_member's_sign": {"agree": 3, "disagree": 0}, "on_each_pair's_order": {"agree": 2, "disagree": 0, "too_close_to_tell": 1}, "mean_difference": -0.133, "mean_absolute_difference_as_percent_of_the_mean_size": 12.3, "mean_absolute_difference_in_changes_between_members_as_percent_of_their_mean_size": 43.1}, "RPBE against r²SCAN+rVV10": {"on_each_member's_sign": {"agree": 3, "disagree": 0}, "on_each_pair's_order": {"agree": 2, "disagree": 0, "too_close_to_tell": 1}, "mean_difference": -0.00667, "mean_absolute_difference_as_percent_of_the_mean_size": 13.5, "mean_absolute_difference_in_changes_between_members_as_percent_of_their_mean_size": 61.5}, "ωB97M-V on a cluster against r²SCAN+rVV10": {"on_each_member's_sign": {"agree": 3, "disagree": 0}, "on_each_pair's_order": {"agree": 2, "disagree": 0, "too_close_to_tell": 1}, "mean_difference": 0.03, "mean_absolute_difference_as_percent_of_the_mean_size": 13.2, "mean_absolute_difference_in_changes_between_members_as_percent_of_their_mean_size": 52.3}, "CCSD(T) on a cluster against r²SCAN+rVV10": {"on_each_member's_sign": {"agree": 2, "disagree": 0}, "on_each_pair's_order": {"agree": 1, "disagree": 0}, "mean_difference": 0.21, "mean_absolute_difference_as_percent_of_the_mean_size": 21.3, "mean_absolute_difference_in_changes_between_members_as_percent_of_their_mean_size": 33.8}}}, {"quantity": "the saddle's energy from the gas, in eV", "methods_and_checks": ["Plane-wave PAW DFT on slabs in VASP 6.6.1, with no zero-point terms. A learned potential proposed the structures, r²SCAN+rVV10 converged them, and any other method is a single point on those. Where 17 saddles from the same search were set against experiments, mostly for small molecules on silicon and metals, r²SCAN+rVV10's energy from the gas was off by 0.38 eV on average (70% of their mean size), and too low in 16. Against seven measured activation energies of eliminations from silanes, halodisilanes and germanes in the gas, r²SCAN+rVV10 with zero-point terms was off by 0.18 eV on average (8%), and missed our mark on the changes between like reactions (0.28 eV off, or about 100% of their mean size). On those molecules ωB97M-V (7%) and CCSD(T) (5%) met our marks. The highest step of one atom's removal didn't predict the measured activation energies of eight whole etches of Si and SiO₂, and missed our mark. Three of those, all by halogens or their atoms, had a stage for which no path to a stable product was found, and the other five were off by 0.8 eV on average (about 80%). These checks, and any counts of repeated searches, are from calculations in our DFT code, another code. The quickest 26 of 28 steps that were searched afresh in both codes had the same sort of outcome, though in one a search found only a part of the path. Their r²SCAN+rVV10 barriers and other energies differed by a mean 0.018 eV (under 2%), and by at most 0.05 eV but for two reaction energies (0.13 and 0.28 eV), whose searches probably found different products. The other 2 weren't compared. RPBE has no dispersion term, so can put a state that dispersion binds, as it does a large adsorbed molecule, far too high. The methods' agreement is therefore also counted without it. A value “on a cluster” is a hybrid's on the slab, corrected to the named method on a cluster that is cut from it, and so isn't independent of that hybrid's."], "members": [{"member": "0, (*O)₃GeF, bond to *O (a back bond)", "note": "Its own record lists a doubt.", "r²SCAN+rVV10": 0.59, "CCSD(T) on a cluster": 0.96, "HSE06-D3(BJ)": 0.77, "rev-vdW-DF2": 0.62, "RPBE": 1.13, "ωB97M-V on a cluster": 0.81}, {"member": "1, (*O)₂GeF₂, bond to *O (a back bond)", "r²SCAN+rVV10": 0.0, "CCSD(T) on a cluster": 0.41, "HSE06-D3(BJ)": 0.23, "rev-vdW-DF2": 0.11, "RPBE": 0.7, "ωB97M-V on a cluster": 0.28}, {"member": "2, (*O)GeF₃, bond to *O (a back bond)", "note": "Its own record lists a doubt. Its path starts after some of the surface's atoms have changed their bonds, whose barrier wasn't calculated. It counts from a form of the surface 0.27 eV below the prepared one. ", "HSE06-D3(BJ)": 0.57, "rev-vdW-DF2": 0.39, "RPBE": 1.06, "ωB97M-V on a cluster": 0.58}]}, {"quantity": "the adsorption energy, in eV", "methods_and_checks": ["Plane-wave PAW DFT on slabs in VASP 6.6.1, with no zero-point terms. A learned potential proposed the structures, r²SCAN+rVV10 converged them, and any other method is a single point on those. Where 17 saddles from the same search were set against experiments, mostly for small molecules on silicon and metals, r²SCAN+rVV10's energy from the gas was off by 0.38 eV on average (70% of their mean size), and too low in 16. Against seven measured activation energies of eliminations from silanes, halodisilanes and germanes in the gas, r²SCAN+rVV10 with zero-point terms was off by 0.18 eV on average (8%), and missed our mark on the changes between like reactions (0.28 eV off, or about 100% of their mean size). On those molecules ωB97M-V (7%) and CCSD(T) (5%) met our marks. The highest step of one atom's removal didn't predict the measured activation energies of eight whole etches of Si and SiO₂, and missed our mark. Three of those, all by halogens or their atoms, had a stage for which no path to a stable product was found, and the other five were off by 0.8 eV on average (about 80%). These checks, and any counts of repeated searches, are from calculations in our DFT code, another code. The quickest 26 of 28 steps that were searched afresh in both codes had the same sort of outcome, though in one a search found only a part of the path. Their r²SCAN+rVV10 barriers and other energies differed by a mean 0.018 eV (under 2%), and by at most 0.05 eV but for two reaction energies (0.13 and 0.28 eV), whose searches probably found different products. The other 2 weren't compared. RPBE has no dispersion term, so can put a state that dispersion binds, as it does a large adsorbed molecule, far too high. The methods' agreement is therefore also counted without it. A value “on a cluster” is a hybrid's on the slab, corrected to the named method on a cluster that is cut from it, and so isn't independent of that hybrid's."], "members": [{"member": "0, (*O)₃GeF, bond to *O (a back bond)", "note": "Its own record lists a doubt.", "r²SCAN+rVV10": -0.72, "CCSD(T) on a cluster": -0.66, "HSE06-D3(BJ)": -0.67, "rev-vdW-DF2": -0.66, "ωB97M-V on a cluster": -0.67}, {"member": "1, (*O)₂GeF₂, bond to *O (a back bond)", "r²SCAN+rVV10": -0.66, "CCSD(T) on a cluster": -0.36, "HSE06-D3(BJ)": -0.44, "rev-vdW-DF2": -0.5, "RPBE": 0.12, "ωB97M-V on a cluster": -0.47}, {"member": "2, (*O)GeF₃, bond to *O (a back bond)", "note": "Its own record lists a doubt. Its path starts after some of the surface's atoms have changed their bonds, whose barrier wasn't calculated. It counts from a form of the surface 0.27 eV below the prepared one.", "r²SCAN+rVV10": -0.73, "HSE06-D3(BJ)": -0.5, "rev-vdW-DF2": -0.59, "RPBE": 0.11, "ωB97M-V on a cluster": -0.54}]}, {"quantity": "the reaction energy, in eV", "methods_and_checks": ["Plane-wave PAW DFT on slabs in VASP 6.6.1, with no zero-point terms. A learned potential proposed the structures, r²SCAN+rVV10 converged them, and any other method is a single point on those. Where 17 saddles from the same search were set against experiments, mostly for small molecules on silicon and metals, r²SCAN+rVV10's energy from the gas was off by 0.38 eV on average (70% of their mean size), and too low in 16. Against seven measured activation energies of eliminations from silanes, halodisilanes and germanes in the gas, r²SCAN+rVV10 with zero-point terms was off by 0.18 eV on average (8%), and missed our mark on the changes between like reactions (0.28 eV off, or about 100% of their mean size). On those molecules ωB97M-V (7%) and CCSD(T) (5%) met our marks. The highest step of one atom's removal didn't predict the measured activation energies of eight whole etches of Si and SiO₂, and missed our mark. Three of those, all by halogens or their atoms, had a stage for which no path to a stable product was found, and the other five were off by 0.8 eV on average (about 80%). These checks, and any counts of repeated searches, are from calculations in our DFT code, another code. The quickest 26 of 28 steps that were searched afresh in both codes had the same sort of outcome, though in one a search found only a part of the path. Their r²SCAN+rVV10 barriers and other energies differed by a mean 0.018 eV (under 2%), and by at most 0.05 eV but for two reaction energies (0.13 and 0.28 eV), whose searches probably found different products. The other 2 weren't compared. RPBE has no dispersion term, so can put a state that dispersion binds, as it does a large adsorbed molecule, far too high. The methods' agreement is therefore also counted without it. A value “on a cluster” is a hybrid's on the slab, corrected to the named method on a cluster that is cut from it, and so isn't independent of that hybrid's."], "members": [{"member": "0, (*O)₃GeF, bond to *O (a back bond)", "note": "Its own record lists a doubt. It's to the lowest product found. The path's own is -0.10 eV in r²SCAN+rVV10.", "r²SCAN+rVV10": -0.28, "HSE06-D3(BJ)": -0.16, "rev-vdW-DF2": -0.21, "RPBE": 0.15}, {"member": "1, (*O)₂GeF₂, bond to *O (a back bond)", "note": "It's to the lowest product found, which is at another bond or site than the path. The path's own is -0.18 eV in r²SCAN+rVV10.", "r²SCAN+rVV10": -0.37, "HSE06-D3(BJ)": -0.29, "RPBE": -0.11}, {"member": "2, (*O)GeF₃, bond to *O (a back bond)", "note": "Its own record lists a doubt. Its path starts after some of the surface's atoms have changed their bonds, whose barrier wasn't calculated. It counts from a form of the surface 0.27 eV below the prepared one. It's to the lowest product found. The path's own is +0.56 eV in r²SCAN+rVV10.", "r²SCAN+rVV10": 0.43, "HSE06-D3(BJ)": 0.36, "rev-vdW-DF2": 0.23, "RPBE": -0.34}]}]}